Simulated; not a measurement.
{"formula": "CrTaO4", "space_group": "P2/c", "property": "band gap and magnetic moments under pressure", "method": {"name": "r²SCAN+U (U = 1 eV on Cr), from cells of slightly less and more volume with the shape and atoms relaxed, at 0 K", "program": "dft", "known_error": "In our tests of r²SCAN on nine mostly stiff crystals without moments, the gap's dE/d ln V was on average 1.0 eV from the measured one and its dE/dP 7 meV per GPa, though a soft crystal's error per GPa can be many times that, and those tests say nothing of a magnet's slopes."}, "notes": ["The slopes leave out spin–orbit coupling, which can change them.", "The remaining notes are on the crystal's structure and ground state.", "In our tests on oxides, the gap in r²SCAN with a U missed measured ones by 0.5 eV on average, and was about as often too wide as too narrow.", "r²SCAN+U can choose the wrong magnetic order, or give one to a crystal that really has none."], "caution": "Some of these results are doubtful; see the notes after them.", "structure": {"cell": {"a": 4.585, "b": 5.579, "c": 5.015, "beta": 90.54}, "sites": [["Cr", "2e", 0, 0.149, 0.25], ["Ta", "2f", 0.5, 0.6739, 0.25], ["O", "4g", 0.2292, 0.1139, 0.9174], ["O", "4g", 0.2733, 0.3856, 0.4204]], "relaxed_in": "r²SCAN+U (U = 1 eV on Cr)", "starting_structure": "a calculated one from the Alexandria database"}, "values": {"gap_slope_with_pressure_meV_per_GPa": -0.2, "gap_slope_with_log_volume_eV": 0.05, "least_direct_gap_slope_with_log_volume_eV": -0.43, "log_moment_slope_with_log_volume": 0.2, "hydrostatic_bulk_modulus_GPa": 221}, "measured": ["Measured on TaCrO4 (alloy, P42/mnm): bulk modulus 181 GPa."], "ground_state": {"method": "r²SCAN+U", "program": "dft", "energy_above_hull_meV_per_atom": 0, "band_gap_eV": 2.63, "band_gap_with_spin_orbit_eV": 2.61, "magnetic_order": "antiferromagnetic"}, "notes_on_the_results": {"notes": ["With 2% less and more volume (steps of 0.02 in ln V), and the shape and atoms relaxed, in the same magnetic order, the pressure changes by +4.60 and −4.24 GPa, which is a bulk modulus of 221 GPa. Each 1% of volume changes a by 0.37%, b by 0.32% and c by 0.31%, and the angles too.", "The r²SCAN+U gap changes by −2 meV when squeezed and by 0 meV when stretched, so dE/d ln V is 0.05 eV and dE/dP is −0.2 meV per GPa. The two sides differ, so that slope is rough.", "The least direct gap changes by +9 meV when squeezed and by −9 meV when stretched, so its dE/d ln V is −0.43 eV and its dE/dP is 2.0 meV per GPa.", "The integral of the spin density's size, which is 0.52 μB per atom, changes by −0.39% when squeezed and by +0.41% when stretched, so d ln m/d ln V is 0.20.", "A slope of under 1 eV in the volume is within the method's error, so even its sign is unsure."]}, "run_times": {"this_property": ["r²SCAN+U relaxation in a fixed cell, 7 runs (24 atoms, 150 k-points, spin-polarised): from 33 s (3 steps) to 59 s (6 steps) on 16 vCPUs (AMD EPYC), summing to 5.6 min.", "r²SCAN+U single point with band energies, 3 runs (24 atoms, 150 k-points, bands at 44 k-points, spin-polarised): 21 to 24 s each on 16 vCPUs (AMD EPYC), summing to 66 s.", "Together these used 1.8 vCPU-hours."]}}